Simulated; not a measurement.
{"formula": "TaNbSi2As2", "space_group": "P4mm", "property": "plasma frequency and Fermi velocity", "method": {"name": "r²SCAN", "program": "The DFT code and BoltzTraP2 26.3.1", "known_error": "In our tests on 28 metals, its plasma frequencies missed the measured ones by 13% in the median and were mostly too high, most of all in the magnets Fe and FeSn, at 1.7 and 2.6 times the measured."}, "notes": ["BoltzTraP2 interpolated the bands from 3402 irreducible k-points. The sums over the Fermi surface are at 300 K, without spin–orbit coupling. The plasma frequency is Drude's, unscreened. All electrons are taken to have one mean free path λ, which isn't calculated. Correlations that make electrons heavier are left out."], "structure": {"cell": {"a": 3.502, "c": 7.893}, "sites": [["Ta", "1a", 0, 0, 0], ["Nb", "1b", 0.5, 0.5, 0.4911], ["Si", "2c", 0.5, 0, 0.7462], ["As", "1a", 0, 0, 0.3582], ["As", "1b", 0.5, 0.5, 0.1322]], "relaxed_in": "r²SCAN", "starting_structure": "a calculated one from the Open Quantum Materials Database"}, "values": {"plasma_frequency_eV": 2.4, "rms_fermi_velocity_1e5_m_per_s": 4.11, "resistivity_times_mean_free_path_1e-16_ohm_m2": 38.5, "lowest_plasma_frequency_eV": 2.36, "highest_plasma_frequency_eV": 2.48, "resistivity_times_mean_free_path_along_best_axis_1e-16_ohm_m2": 38.4, "resistivity_times_mean_free_path_along_worst_axis_1e-16_ohm_m2": 38.5}, "ground_state": {"method": "r²SCAN", "program": "dft", "energy_above_hull_meV_per_atom": 0, "magnetic_order": "none"}, "notes_on_the_results": {"notes": ["The plasma frequency is 2.36 eV in the ab plane and 2.48 along c, with a root mean square of 2.40. On their own k-mesh, these sums have 0.21 states per eV and atom at the Fermi level.", "The resistivity times λ is 38.4 × 10⁻¹⁶ Ω m² in the ab plane and 38.5 along c, with a harmonic mean of 38.5."]}, "run_times": {"this_property": ["r²SCAN single point with band energies, 6 runs (6 atoms, 486 k-points): from 10 s (bands at 84 k-points) to 31 s (bands at 320 k-points) on 4 vCPUs (AMD EPYC), summing to 2.3 min.", "r²SCAN single point with band energies, 4 runs (6 atoms, 486 k-points): from 11 s (bands at 476 k-points) to 19 s (bands at 1,701 k-points) on 16 vCPUs (AMD EPYC), summing to 65 s.", "BoltzTraP2, band interpolation and Boltzmann transport, 4 runs (6 atoms, 4 bands): from 3 s (84 irreducible k-points) to 11 s (1,260 irreducible k-points) on 4 vCPUs (Intel Xeon), summing to 23 s.", "BoltzTraP2, band interpolation and Boltzmann transport (6 atoms, 4 bands, 3,402 irreducible k-points): 59 s on 32 vCPUs (AMD EPYC).", "Together these used 59 vCPU-minutes."]}}